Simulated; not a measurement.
{"formula": "MnFe5", "space_group": "Cm", "property": "magnetocrystalline anisotropy and orbital moments", "method": {"name": "r²SCAN with spin–orbit coupling, in the projected form, by second variation, summed by tetrahedra, without the spins' canting", "program": "dft", "known_error": "On 20 ferromagnetic metals in our tests, given their measured structures and orders, it had the measured easy direction for 16 and the anisotropy constant within a factor of two for 10, but another order can reverse its sign. r²SCAN has no unique form for spins that can tilt. On 60 random magnets with small cells, in the DFT code but with smearing, older PAW data and coarser k-meshes, the spin–orbit part in its multicollinear form, which we trust less, differed from the projected form's by a median of 21%, and had the other sign for 6."}, "notes": ["The anisotropy field is 2K/M, the magnetic hardness is √(K/μ₀M²), and the bound on the energy product is for a coercivity as large as that field.", "The anisotropy is for 0 K, and includes the dipolar energy. We haven't tested the orbital moments against measurements.", "An element's sites are numbered as they come in the structure.", "The remaining notes are on the crystal's structure and ground state.", "r²SCAN puts the magnetic metals Cr, Fe and Co too low in energy beside many of their compounds, so one that has been made can seem unstable, most of all where that element is among its competing phases.", "r²SCAN can give a metal moments that are too large, or that the real one lacks, and can choose the wrong order."], "values": {"anisotropy_constant_MJ_per_m3": 0.095, "anisotropy_energy_meV_per_magnetic_atom": 0.0074, "easy_axis": "[0.39 0 1]", "hard_axis": "b", "direction_is_clear_of_the_k_point_error": true, "anisotropy_field_T": 0.088, "magnetic_hardness_parameter": 0.13, "bound_on_the_energy_product_kJ_per_m3": 183, "spin_magnetisation_T": 2.72, "orbital_moments_μB": {"spins along [0.39 0 1]": {"Mn": 0.001, "Fe1": 0.048, "Fe2": 0.05, "Fe3": 0.047, "Fe4": 0.049, "Fe5": 0.045}, "spins along [3 0 −2]": {"Mn": 0.002, "Fe1": 0.049, "Fe2": 0.048, "Fe3": 0.051, "Fe4": 0.046, "Fe5": 0.052}}}, "structure": {"cell": {"a": 9.824, "b": 2.463, "c": 6.408, "beta": 103.04}, "sites": [["Mn", "2a", 0, 0, 0], ["Fe", "2a", 0.071, 0, 0.6425], ["Fe", "2a", 0.3292, 0, 0.6586], ["Fe", "2a", 0.4052, 0, 0.3135], ["Fe", "2a", 0.6633, 0, 0.329], ["Fe", "2a", 0.739, 0, 0.9777]], "relaxed_in": "r²SCAN", "starting_structure": "a calculated one from the Alexandria database"}, "ground_state": {"method": "r²SCAN", "program": "dft", "energy_above_hull_meV_per_atom": 149, "magnetic_order": "ferromagnetic"}, "notes_on_the_results": {"notes": ["Spin–orbit coupling is added to the collinear state by second variation. In r²SCAN the spin moments within atomic spheres are Mn 3.51, Fe1 2.94, Fe2 2.92, Fe3 2.93, Fe4 2.91, Fe5 2.91 μB. The magnetic atoms are taken to be those of Mn, Fe1, Fe2, Fe3, Fe4 and Fe5.", "The easiest direction is [0.39 0 1]. Spins along [3 0 −2] cost 0.0074 meV per magnetic atom more, and along b, the hardest, 0.0467. The barrier between the first two is K = 0.095 MJ/m³, to within about 0.032 from the k-points and how they are summed.", "In meV per magnetic atom, the energy along [3 0 −2] less that along [0.39 0 1] is made of +0.0088 from spin–orbit coupling in second variation with smearing, +0.0002 from removing the smearing and −0.0016 from the dipolar fields between the atoms (without a sample's shape). Half the change in each element's spin–orbit energy is Mn −0.0032, Fe +0.0112. That splits what two elements cause together equally between them, and would add up to the first part if second order were exact.", "Orbital moments are means over a site's atoms, projected on orthogonalised (Löwdin) atomic orbitals, in second variation, and positive where parallel to the atom's spin.", "The dipolar part is summed over the spin density of the run without spin–orbit coupling. It leaves out each atom's field on itself, taking an atom to be all the points that lie nearest to it. With touching spheres as the atoms, it would be −0.0018 meV per magnetic atom, in place of −0.0016.", "In its projected form, r²SCAN sees the spin density only along the direction that is being tested, so a tilt of the spins away from that direction has no exchange field. Symmetry lets the spins cant when they lie along some of these directions. The projected form leaves out the energy of that canting, which can exceed the whole anisotropy, and reverse its sign.", "The finest k-mesh has 5,184 points. The directions' energies are summed on it by tetrahedra, which have no smearing but converge more slowly with the k-mesh. The density, the spin and orbital moments and the elements' shares have a Gaussian smearing of 0.1 eV. The PAW data and the cutoff, of 561 eV, are the defaults of the DFT code."]}, "run_times": {"this_property": ["r²SCAN single point (6 atoms, 648 k-points, spin-polarised): 90 s on 4 vCPUs (Intel Xeon).", "NumPy and SciPy, dipolar sum over the spin density: 5 s on 4 vCPUs (Intel Xeon).", "r²SCAN single point with force-theorem magnetic anisotropy, continued from the converged state (6 atoms, 648 k-points, 5,184-point k-mesh for the non-self-consistent bands, spin-polarised): 20 min on 4 vCPUs (Intel Xeon).", "Together these used 88 vCPU-minutes."]}}